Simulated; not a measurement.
{"formula": "LaF3", "space_group": "P6_3cm", "property": "elastic stiffness", "method": {"name": "r²SCAN, from the stresses under small strains with the atoms relaxed, at 0 K", "program": "dft", "known_error": "In our tests of r²SCAN on semiconductors and insulators without moments, the bulk modulus was typically 6% from the measured one (167 crystals), and the shear modulus 4%, mostly too high (57)."}, "notes": ["The remaining notes are on the crystal's structure and ground state.", "The gap of a halide in r²SCAN is typically 25 to 35% too narrow, by our tests."], "caution": "Some of these results are doubtful; see the notes after them.", "structure": {"cell": {"a": 7.179, "c": 7.348}, "sites": [["La", "6c", 0.3267, 0, 0], ["F", "2a", 0, 0, 0.0716], ["F", "4b", "1/3", "2/3", 0.4537], ["F", "6c", 0.2802, 0, 0.3312], ["F", "6c", 0.3755, 0, 0.6686]], "relaxed_in": "r²SCAN", "starting_structure": "a calculated one from the Materials Project"}, "values": {"bulk_modulus_GPa": null, "shear_modulus_GPa": null, "young_modulus_GPa": null, "poisson_ratio": null, "elastically_stable": null, "elastic_constants_GPa": null, "density_g_per_cm3": 5.95}, "measured": ["Measured on LaF3 (P-3c1): density 6 g/cm³.", "Measured on LaF3 (P-3c1): density 5.9 g/cm³ (293 K).", "Measured on LaF3 (hexagonal, P-3c1): density 5.94 g/cm³."], "ground_state": {"method": "r²SCAN", "program": "dft", "energy_above_hull_meV_per_atom": 0, "magnetic_order": "none"}, "notes_on_the_results": {"notes": ["A strain of about 1% moves atoms by up to 0.33 Å, too far for the stresses to be taken as linear in it, so there are no reliable elastic constants. The crystal is very soft along that motion, or unstable. Atoms of the site F2, counting that element's sites in the structure's order, move furthest, one of them roughly along c, under the strain ε₁ = +0.2%, ε₂ = +0.8%, ε₄ = +0.8%, ε₅ = −1.3%, ε₆ = +0.9% (x along a and y in the plane of a and b).", "A linear fit to the stresses all the same gives, in GPa, C₁₁ = 178, C₁₂ = 93.3, C₁₃ = 62.7, C₃₃ = 224, C₄₄ = 31.0 (atoms relaxed under strains of about 1%, x along a and y in the plane of a and b). Hill's mean of those gives a bulk modulus of 113 GPa and a shear modulus of 42.6 GPa. These numbers may be far off, and don't count as results."]}, "run_times": {"this_property": ["r²SCAN relaxation in a fixed cell for the elastic constants, 4 runs (24 atoms, 4×4×4 k-mesh): from 15 s (3 steps) to 61 s (9 steps) on 16 vCPUs (AMD EPYC), summing to 2.5 min."]}}